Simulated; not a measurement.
{"formula": "Cu2O3", "space_group": "Fdd2", "property": "dielectric response", "method": {"name": "r²SCAN perturbation theory, at 0 K", "program": "dft", "known_error": "In our tests against measurements, in r²SCAN, electronic permittivities over 5, in transition metals' compounds, were typically 16% too high (12 crystals), and static ones under 20 in those compounds were 13% off (10, mostly measured at room temperature)."}, "notes": ["In our tests on crystals that have gaps under 1.5 eV and no Pb or Bi, the electronic permittivity was up to 40% off.", "Our six compounds of Cu had electronic permittivities 15 to 38% too high.", "The indices and the reflectance, at normal incidence, hold well below the gap and above the vibrations, and the polarisability is by Clausius and Mossotti's relation. A single permittivity is a mean over directions, and the single index and the reflectance follow from the mean electronic permittivity. The principal indices are listed lowest first, and the birefringence is their spread.", "Tensors have x along a and y in the plane of a and b, and a Born tensor is that of the atom at its site's listed position, with a row for each direction of the field. An element's sites are numbered in the structure's order.", "The listed frequencies are harmonic, at Γ and transverse, with each degenerate set given once. Stability away from Γ wasn't calculated.", "The static permittivity is for a cell that keeps its shape, so it leaves out any part from a piezoelectric strain."], "caution": "Some of these results are doubtful; see the notes after them.", "values": {"static_permittivity": 16.2, "electronic_permittivity": 14.8, "ionic_permittivity": 1.37, "refractive_index": 3.85, "principal_refractive_indices": [3.369, 4.071, 4.073], "birefringence": 0.705, "reflectance_below_the_gap": 0.345, "electronic_polarisability_Å3_per_formula_unit": 9.61, "static_permittivity_tensor": [[18.0, 0, 0], [0, 18.5, 0], [0, 0, 12.2]], "electronic_permittivity_tensor": [[16.6, 0, 0], [0, 16.6, 0], [0, 0, 11.3]], "born_charges_e": [{"site": "Cu", "mean": 1.66, "tensor": [[1.75, -0.46, 0.22], [-0.92, 1.95, 0.49], [0.12, 0.32, 1.29]]}, {"site": "O1", "mean": -1.02, "tensor": [[-1.15, 0.59, 0], [0.57, -0.75, 0], [0, 0, -1.16]]}, {"site": "O2", "mean": -1.15, "tensor": [[-1.18, -0.35, 0.49], [-0.04, -1.58, -0.02], [0.39, -0.08, -0.71]]}], "infrared_active_frequencies_cm-1": [155, 183, 209, 218, 231, 273, 307, 347, 393, 420, 426, 511, 545, 583, 588, 607, 623, 634, 639, 644], "permittivity_that_each_adds": [0.0, 0.04, 0.06, 0.04, 0.05, 0.03, 0.15, 0.03, 0.01, 0.01, 0.0, 0.01, 0.06, 0.01, 0.16, 0.08, 0.37, 0.02, 0.03, 0.21], "other_optical_frequencies_cm-1": [156, 283, 308, 368, 578, 599, 615], "highest_polar_longitudinal_frequency_cm-1": 657}, "structure": {"cell": {"a": 9.577, "b": 11.875, "c": 3.446}, "sites": [["Cu", "16b", 0.1165, 0.2031, 0], ["O", "8a", 0, 0, 0.0763], ["O", "16b", 0.018, 0.3318, 0.1223]], "relaxed_in": "r²SCAN", "starting_structure": "a calculated one from the Alexandria database"}, "ground_state": {"method": "r²SCAN", "program": "dft", "energy_above_hull_meV_per_atom": 73, "magnetic_order": "none"}, "notes_on_the_results": {"notes": ["The k-mesh may be coarse for the vibrations. It wasn't refined further, since a small error in their forces would change the static permittivity by under 4%.", "The least direct gap is only 0.42 eV in r²SCAN, whose gaps are usually too narrow, so the electronic permittivity and the figures that grow with it may be too large. In our tests r²SCAN's ε∞ was 7% above measurement in GaAs, but 29% in Cu₂O, whose band edge has d states.", "Of the 1.37 that the ions add to the mean permittivity, 0.37 comes from the vibration at 623 cm⁻¹ (kinetic energy 79% O and 21% Cu), 0.21 from that at 644 cm⁻¹ (76% O and 24% Cu) and 0.16 from that at 588 cm⁻¹ (72% O and 28% Cu). The lowest vibration that adds 0.1 or more is at 307 cm⁻¹ (80% O and 20% Cu), and adds 0.15. The polar vibrations' mean frequency, weighted by what each adds and taken over inverse squares, is 406 cm⁻¹. That leaves out those under 209 cm⁻¹, which together add only 0.04.", "The lowest optical vibration's kinetic energy is 93% Cu, and the highest one's 76% O and 24% Cu.", "The remaining notes are on the crystal's structure and ground state.", "In r²SCAN, a gap as narrow as this crystal's is often half the real one, or less."]}, "run_times": {"this_property": ["r²SCAN DFPT Γ-point phonons, permittivity and Born charges with their ground state (10 atoms, 384 k-points, further k-points of its own for the field's response): 94 s on 16 vCPUs (Intel Xeon)."]}}